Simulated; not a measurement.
{"formula": "RbZnCl3", "space_group": "Cmc2_1", "property": "effective masses", "method": {"name": "r²SCAN+rVV10 without spin–orbit coupling or phonons, as the bare bands' conductivity masses, averaged over each edge's carriers at 300 K", "program": "The DFT code and BoltzTraP2 26.3.1", "known_error": "In our tests against HSE06 with spin–orbit coupling, r²SCAN's mean masses were 8% off for the electrons of 12 semiconductors and 13% off for the holes of nine, which were mostly too light."}, "notes": ["A carrier's mass is the harmonic mean over directions.", "The distance to the next band is the least at one k-point, among the states within 0.1 eV of the edge.", "The remaining notes are on the crystal's structure and ground state.", "The gap of a halide in r²SCAN+rVV10 is typically 25 to 35% too narrow, by our tests."], "structure": {"cell": {"a": 7.265, "b": 12.691, "c": 5.942}, "sites": [["Rb", "4a", 0, 0.1362, 0], ["Zn", "4a", 0, 0.4282, 0.1207], ["Cl", "4a", 0, 0.3992, 0.5062], ["Cl", "8b", 0.2327, 0.1384, 0.5065]], "relaxed_in": "r²SCAN+rVV10", "starting_structure": "a calculated one from the Alexandria database"}, "values": {"electron_mass_mₑ": 0.43, "electron_masses_by_direction_mₑ": {"along a": 0.39, "along b": 0.45, "along c": 0.48}, "electron_density_of_states_mass_mₑ": 0.43, "effective_density_of_conduction_states_at_300_K_per_cm3": 7e+18, "conduction_bottom_at": "Γ", "distance_to_the_next_conduction_band_eV": 1.07, "hole_mass_mₑ": 2.2, "hole_masses_by_direction_mₑ": {"along a": 0.84, "along c": 9.4, "along b": 20}, "hole_density_of_states_mass_mₑ": 4.4, "effective_density_of_valence_states_at_300_K_per_cm3": 2.3e+20, "valence_top_at": "Γ", "distance_to_the_next_valence_band_eV": 0.0}, "ground_state": {"method": "r²SCAN+rVV10", "program": "dft", "energy_above_hull_meV_per_atom": 5, "magnetic_order": "none"}, "notes_on_the_results": {"notes": ["The remaining notes are on the crystal's structure and ground state.", "The crystal's relaxation began in space group P1 with 10 atoms in the primitive cell, and ended within 0.03 Å of the higher symmetry of space group Cmc2_1."]}, "run_times": {"this_property": ["r²SCAN+rVV10 single point with band energies, 5 runs (10 atoms, 36 k-points): from 17 s (bands at 110 k-points) to 30 s (bands at 320 k-points) on 16 vCPUs (Intel Xeon), summing to 2.0 min.", "BoltzTraP2, band interpolation and Boltzmann transport (10 atoms, 8 bands, 639 irreducible k-points): 13 s on 4 vCPUs (AMD EPYC).", "Together these used 33 vCPU-minutes."]}}